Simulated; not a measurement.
{"formula": "ZrO2", "space_group": "Pbca", "property": "point defect", "of": {"defect": "Zr vacancy"}, "method": {"name": "HSE06 supercell at one k-point, with the atoms held where r²SCAN left them after a search in PBEsol, and corrected for its size", "program": "VASP 6.6.1, with our DFT code for the band gap and the permittivities, and pydefect 0.10.1 for the correction"}, "notes": ["Charges from +2 to −4 were calculated, in a supercell of 96 atoms whose images lie 10.5 Å apart. There, at one mean-value k-point, away from Γ, VASP relaxed 84 defect structures with PBEsol, and then, with r²SCAN, the best at each charge that the defect held. A relaxation stops, often at its first step in the second functional, once it is predicted to gain under 4 meV more in the first or 8 meV in the second, and that gain is counted. One that runs out of steps may have up to 50 meV left. The size correction (after Kumagai and Oba) uses a static permittivity of 22 to 28 by axis.", "At a charge of −2 or above, the vacancy's holes can bond the anions around it in many ways. So further starting structures brought those anions together, or moved one towards the empty site. The most promising new structures, if any, were also relaxed in r²SCAN, and count where it finds them clearly lower. A still lower one isn't ruled out.", "Each charge's spin was chosen at a k-point that splits degenerate levels, and in PBEsol unless another came close there, so a higher one may be the true one. Only the nearest neighbours are listed, so longer bonds may be left out.", "The remaining notes are on the crystal's structure and ground state.", "The gap in r²SCAN is typically 20 to 30% too narrow, by our tests."], "caution": "Some of these results are doubtful; see the notes after them.", "structure": {"cell": {"a": 5.099, "b": 10.092, "c": 5.27}, "sites": [["Zr", "8c", 0.247, 0.1156, 0.0342], ["O", "8c", 0.0021, 0.0222, 0.7388], ["O", "8c", 0.1277, 0.7104, 0.3742]], "relaxed_in": "r²SCAN", "starting_structure": "a calculated one from the Materials Project"}, "values": {"host_band_gap_eV": 5.38, "stable_charges": [2, 1, 0, -1, -4], "further_charges_may_be_stable": true, "transition_levels": [{"charges": "+2/+1", "above_valence_band_eV": 1.06, "below_conduction_band_eV": 4.32}, {"charges": "+1/0", "above_valence_band_eV": 1.33, "below_conduction_band_eV": 4.05}, {"charges": "0/-1", "above_valence_band_eV": 1.61, "below_conduction_band_eV": 3.77}, {"charges": "-1/-4", "above_valence_band_eV": 1.98, "below_conduction_band_eV": 3.39}]}, "ground_state": {"method": "r²SCAN", "program": "our DFT code", "energy_above_hull_meV_per_atom": 13, "magnetic_order": "none"}, "notes_on_the_results": {"notes": ["VASP then ran HSE06 on eight of the defect's structures and on the perfect cell, with the atoms held. Those are the states that were stable in r²SCAN or might become so, and the hybrid hasn't tested any other charge. The valence-band top is the perfect cell's highest level, moved by r²SCAN's step from its k-point to the true top, and the gap of 5.4 eV is HSE06's by our DFT code.", "A hybrid can put a charge's structures and spins in another order than r²SCAN does, and tends to favour bonds between anions. So any other one that r²SCAN had relaxed was to be repeated too, if by r²SCAN's differences of energy it would come within 0.2 eV of being stable in HSE06, or within 0.8 eV where it has more such bonds than r²SCAN's choice. That added two runs, at a charge of +2 and +1. For the charge of +1, another structure lies 0.15 eV below the first one that HSE06 ran, and takes its place. r²SCAN had put it 0.06 eV above its own choice.", "As the Fermi level rises through the gap, the defect's charge goes from +2 to +1, then 0, then −1, then −4. (+2/+1) lies 1.06 eV above the valence-band top and 4.32 eV below the conduction-band bottom. (+1/0) lies 1.33 eV above the valence-band top and 4.05 eV below the conduction-band bottom. (0/−1) lies 1.61 eV above the valence-band top and 3.77 eV below the conduction-band bottom. (−1/−4) lies 1.98 eV above the valence-band top and 3.39 eV below the conduction-band bottom. It takes more than one electron at once (negative U), and there the charge −2 lies 0.01 eV higher and −3 lies 0.17 eV higher.", "Counting from the valence-band top, the study from r²SCAN's energies, in the same gap, has (+2/+1) at 1.08 eV; (+1/0) at 1.26 eV; (0/−1) at 1.47 eV; (−1/−4) at 1.89 eV.", "At a charge of −4, its 7 nearest O (at first 2.05 to 2.23 Å away) move by 0.2 to 0.4 Å outwards. At a charge of −1, with one unpaired electron and 93% of the atoms' spin on two O, one O atom nearby moves 1.0 Å, and then has 1 O at 1.36 Å. At a charge of 0, one O atom nearby moves 1.8 Å, and then has 2 O at 1.48 Å. At a charge of +1, with one unpaired electron and 92% of the atoms' spin on two O, one O atom nearby moves 1.2 Å away from the site, and then has 1 O at 1.49 Å, while one other O atom moves 1.0 Å, and 4 atoms have between them formed 2 O–O bonds of 1.36 to 1.49 Å. At a charge of +2, with two unpaired electrons and 90% of the atoms' spin on two O, one O atom nearby moves 1.2 Å away from the site, and then has 1 O at 1.48 Å, while 2 other O atoms move 0.7 to 1.1 Å towards the site, and 4 atoms have between them formed 2 O–O bonds of 1.24 to 1.48 Å.", "At a charge of +2, HSE06 leaves a force of 1.9 eV/Å, net of any in the perfect cell, on an atom, so that state might gain up to some tenths of an eV by relaxing.", "HSE06 often makes so wide a gap too narrow, by a few tenths of an eV or, in the widest, by over 2 eV, so levels may lie further from one edge or both than is given, and one just inside the true gap may be missed.", "The remaining notes are on the crystal's structure and ground state.", "The crystal lies 13 meV per atom above another structure of this formula, a measured one (COD 2300296) in space group P2_1/c."], "on_the_method": {"known_error": "This sort of defect wasn't checked systematically, but donors' levels deeper than 0.1 eV were 0.3 eV from measured ones on average, and anion vacancies' 0.5 eV."}}, "run_times": {"this_property": ["Our DFT code, r²SCAN single point (24 atoms, 48 k-points): 15 s on 4 vCPUs (AMD EPYC).", "Our DFT code, HSE06 single point with band energies (24 atoms, 18 k-points, bands at 3 k-points): 66 s on 16 vCPUs (AMD EPYC).", "Our DFT code, r²SCAN single point with band energies (24 atoms, 64 k-points, bands at 4 k-points): 18 s on 4 vCPUs (AMD EPYC).", "Our DFT code, r²SCAN DFPT Γ-point phonons, permittivity and Born charges with their ground state (24 atoms, 48 k-points, further k-points of its own for the field's response): 71 s on 16 vCPUs (AMD EPYC).", "pydefect, finite-size charge corrections, 91 runs: 2 to 4 s each on 4 vCPUs, summing to 3.6 min.", "Its runs, timed or not, include those on the perfect crystal, and the semilocal search for the defect's structures."]}}